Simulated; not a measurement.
{"formula": "AcMn2O6", "space_group": "P-31m", "property": "relaxed structure and formation energy", "method": {"name": "r²SCAN+U (U = 1.7 eV on Mn)", "program": "dft", "known_error": "On oxides and halides with a U in our tests, it missed measured formation enthalpies by 0.03 eV per atom and volumes by 1% on average."}, "notes": ["A learned potential took the relaxation's first steps, and DFT finished it. No distortion of lower symmetry was looked for, except any that an order of spins or orbitals brings, so the crystal may be unstable against one.", "The values with spin–orbit coupling rest on a further run, with no atom moved and the spins started along c. All the others leave it out.", "The hull is built from a list of measured and predicted phases of these elements, in the same method. Most of those were relaxed by a learned potential and then loosely by DFT, which in a few left the potential's cell as it was.", "The energies of the metals with a U, and of O₂, F₂ and Cl₂, each have a shift that is fitted to measured formation enthalpies.", "The states at the Fermi level are averaged over about 0.1 eV.", "The formation energy is relative to Mn's fitted energy, fcc Ac and O₂'s fitted energy.", "Our list of phases has no other structure of this formula, so none was compared.", "Actinium has no stable isotope, so this crystal is radioactive.", "r²SCAN+U can choose the wrong magnetic order, or give one to a crystal that really has none."], "caution": "Some of these results are doubtful; see the notes after them.", "structure": {"cell": {"a": 4.972, "c": 5.343}, "sites": [["Mn", "2c", "1/3", "2/3", 0], ["Ac", "1b", 0, 0, 0.5], ["O", "6k", 0.3859, 0, 0.1994]], "relaxed_in": "r²SCAN+U (U = 1.7 eV on Mn)", "before_relaxation": {"source": "a calculated one from the Open Quantum Materials Database", "space_group": "P-31m", "cell": {"a": 5.008, "c": 5.282}, "sites": [["Mn", "2c", "1/3", "2/3", 0], ["Ac", "1b", 0, 0, 0.5], ["O", "6k", 0.3846, 0, 0.205]]}}, "values": {"formation_energy_eV_per_atom": -2.316, "energy_above_hull_meV_per_atom": 50, "band_gap_eV": 0.0, "states_at_fermi_level_per_eV_per_atom": 0.48, "unenhanced_sommerfeld_coefficient_mJ_per_K2_per_mol_of_atoms": 1.12, "density_g_per_cm3": 6.29, "volume_Å3_per_atom": 12.71, "magnetic_order": "ferromagnetic", "kind_of_order_is_decided_in_this_method": true, "net_moment_μB_per_formula_unit": 5.0, "formation_energy_with_spin_orbit_eV_per_atom": -2.317, "band_gap_with_spin_orbit_eV": 0.0, "states_at_fermi_level_with_spin_orbit_per_eV_per_atom": 0.46, "dimensions_of_bonding": 3, "is_polar": false, "nearest_neighbours_Å": {"Mn–O": 1.88, "Ac–O": 2.5}, "neighbours": {"Mn": "6 O at 1.88 Å [MnO₆ octahedron, angles 80 to 100°]", "Ac": "6 O at 2.50 Å [AcO₆ octahedron, angles 83 to 97°]", "O": "2 Mn at 1.88 Å (100° apart) and 1 Ac at 2.50 Å"}, "shortest_distances_of_other_pairs_Å": {"Mn–Mn": 2.87, "Mn–Ac": 3.92}, "lowest_mixture_of_other_formulas": [{"formula": "Ac4Mn6O19", "space_group": "I23", "share_of_atoms": 0.806, "formation_energy_eV_per_atom": -2.558, "structure_is_by_analogy": true}, {"formula": "MnO2", "space_group": "P4_2/mnm", "share_of_atoms": 0.167, "formation_energy_eV_per_atom": -1.836, "structure_is_from": "the Materials Project"}, {"formula": "O2", "share_of_atoms": 0.028}], "energy_above_that_mixture_meV_per_atom": 50}, "notes_on_the_results": {"notes": ["Through its 6 O, Mn shares edges with 3 Mn, and corners with 6 Ac. Through its 6 O, Ac shares corners with 12 Mn.", "The relaxed crystal is itself among the listed phases, one from OQMD.", "The Mn ions lie on a symmetry axis and, by a rough count from the net moment, may have their d level partly filled. Uniform strains that split it led to no clearly lower state, but no run started from a Jahn–Teller distortion that alternates from ion to ion. So r²SCAN+U could have missed a gap that needs such a distortion, or an order of the orbitals or charges.", "Occupations of the d shells' natural orbitals, out of 1 for each spin, with U = 1.7 eV on Mn: Mn, majority 0.99, 0.93 × 2, 0.51 × 2 and minority 0.34 × 2, 0.14 × 2, 0.12.", "The electrons with a U may settle in several states, and this is the lowest that a search found in this cell.", "The crystal comes out as a metal with its U, which suits insulators: a U favours moments, and an order of charges or orbitals that would open a gap can be missed."]}, "run_times": {"relaxation_and_ground_state": ["The learned potential PET-OMat, first guess at the structure, which DFT may not use (9 atoms): 9 s on 4 vCPUs (Intel Xeon).", "r²SCAN+U single point, 30 runs: from 5 s (9 atoms, 4×4×4 k-mesh, spin-polarised, light settings) to 98 s (9 atoms, 900 k-points, spin-polarised) on 4 vCPUs, summing to 15 min.", "r²SCAN+U single point, 10 runs (spin-polarised): from 13 s (18 atoms, 147 k-points, light settings) to 91 s (18 atoms, 500 k-points) on 16 vCPUs (Intel Xeon), summing to 6.2 min.", "r²SCAN+U search for the lowest filling of the orbitals, 2 runs (9 atoms, 3×3×3 k-mesh, spin-polarised, light settings): 11 s each on 4 vCPUs (Intel Xeon).", "r²SCAN+U relaxation (9 atoms, 448 k-points, spin-polarised, 6 steps): 4.9 min on 4 vCPUs (Intel Xeon Platinum 8259CL).", "r²SCAN+U relaxation, 2 runs (18 atoms, spin-polarised): 2.3 min (192 k-points, 8 steps) and 2.7 min (168 k-points, 10 steps) on 16 vCPUs.", "r²SCAN+U single point with band energies, 3 runs (9 atoms, 10×10×10 k-mesh, spin-polarised): from 43 s (bands at 12 k-points) to 1.7 min (bands at 231 k-points) on 4 vCPUs, summing to 3.7 min.", "r²SCAN+U single point with density of states (9 atoms, 6×6×6 k-mesh, 12×12×12 k-mesh for the density of states, spin-polarised): 35 s on 4 vCPUs (Intel Xeon 6975P-C).", "r²SCAN+U+SOC single point with density of states (9 atoms, 6×6×6 k-mesh, 12×12×12 k-mesh for the density of states): 44 s on 16 vCPUs (AMD EPYC).", "Together these used 4.9 vCPU-hours."]}}